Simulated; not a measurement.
{"formula": "Ba2Sc2O5", "space_group": "C2/c", "property": "relaxed structure and formation energy", "method": {"name": "r²SCAN", "program": "dft", "known_error": "On oxides and halides in our tests, it missed measured formation enthalpies by 0.07 eV per atom and volumes by 1% on average. Its competing phases and elements may have used any of our builds. Put on one zero, their energies agreed within 0.13 meV per atom in nine of ten, but about one magnetic run in fifty ended in another state."}, "notes": ["The hull is built from a list of measured and predicted phases of these elements, in the same method. Most of those were relaxed by a learned potential and then loosely by DFT, which in a few left the potential's cell as it was.", "In our tests the cohesive energies of 22 transition metals missed by 0.4 eV per atom on average, and a compound carries its elements' errors in proportion.", "A label such as O1 counts that element's sites, in the structure's order.", "The formation energy is relative to bcc Ba, hcp Sc (ferromagnetic in r²SCAN, unlike the real metal; the moments lower that metal by about 40 meV per Sc atom) and O₂ molecules.", "The gap in r²SCAN is typically 20 to 30% too narrow, by our tests."], "structure": {"cell": {"a": 9.441, "b": 8.231, "c": 8.165, "beta": 91.52}, "sites": [["Ba", "8f", 0.2419, 0.4498, 0.3106], ["Sc", "8f", 0.0325, 0.2365, 0.0173], ["O", "4a", 0, 0, 0], ["O", "4c", 0.25, 0.25, 0], ["O", "4e", 0, 0.2841, 0.25], ["O", "8f", 0.1217, 0.3466, 0.5947]], "relaxed_in": "r²SCAN", "before_relaxation": {"source": "a calculated one from the Materials Project", "space_group": "C2/c", "cell": {"a": 9.197, "b": 8.636, "c": 8.427, "beta": 91.23}, "sites": [["Ba", "8f", 0.2307, 0.4651, 0.306], ["Sc", "8f", 0.029, 0.2278, 0.0217], ["O", "4a", 0, 0, 0], ["O", "4c", 0.25, 0.25, 0], ["O", "4e", 0, 0.2775, 0.25], ["O", "8f", 0.1143, 0.3525, 0.5884]]}}, "values": {"formation_energy_eV_per_atom": -3.297, "energy_above_hull_meV_per_atom": 145, "cohesive_energy_eV_per_atom": 6.22, "band_gap_eV": 3.85, "gap_is_direct": false, "least_direct_gap_eV": 3.9, "density_g_per_cm3": 4.66, "volume_Å3_per_atom": 17.62, "magnetic_order": "none", "dimensions_of_bonding": 3, "is_polar": false, "nearest_neighbours_Å": {"Sc–O": 1.93, "Ba–O": 2.66}, "neighbours": {"Ba": "8 O (7 at 2.66 to 3.02 and 1 at 3.59 Å) and 4 Sc (1 at 3.45, 1 at 3.46 and 2 at 3.53 Å) [1 more O at 3.72 Å]", "Sc": "4 O (1 at 1.93, 2 at 1.97 and 1 at 2.06 Å) [ScO₄, with angles of 102 to 133°]", "O1": "2 Sc at 1.97 Å (180° apart) and 4 Ba (2 at 2.88 and 2 at 3.59 Å)", "O2": "2 Sc at 2.06 Å (180° apart) and 4 Ba (2 at 2.92 and 2 at 3.02 Å)", "O3": "2 Sc at 1.97 Å (157° apart) and 2 Ba at 2.69 Å", "O4": "1 Sc at 1.93 Å and 3 Ba (1 at 2.66, 1 at 2.74 and 1 at 2.86 Å)"}, "shortest_distances_of_other_pairs_Å": {"Sc–Sc": 3.87}, "lowest_mixture_of_other_formulas": [{"formula": "Ba3Sc4O9", "space_group": "R-3", "share_of_atoms": 0.593, "formation_energy_eV_per_atom": -3.522, "structure_is_by_analogy": true}, {"formula": "Ba3Sc2O6", "space_group": "I4/mmm", "share_of_atoms": 0.407, "formation_energy_eV_per_atom": -3.325, "structure_is_from": "OQMD"}], "energy_above_that_mixture_meV_per_atom": 145}, "notes_on_the_results": {"notes": ["DFT reaches this structure both by itself and after a learned potential has taken the relaxation's first steps. No distortion of lower symmetry was looked for, except any that an order of spins or orbitals brings, so the crystal may be unstable against one.", "Through its 8 O, Ba shares faces with 2 Ba, edges with 4 Ba and 5 Sc, and corners with 5 Ba and 3 Sc. Through its 4 O, Sc shares edges with 5 Ba, and corners with 3 Ba and 3 Sc (Sc–O–Sc 157 to 180°).", "Another structure of this formula, one from the Materials Project in space group Pbam, lies 127 meV per atom below the crystal. That structure has a formation energy of −3.423 eV per atom and 15.6 Å³ per atom, and is listed with 18 atoms in its primitive cell. On its own mesh of k-points, that structure's gap is 3.2 eV in r²SCAN.", "No moments survive from a start with parallel spins.", "The band gap is indirect, from a point near k = (0, 0.67, 0) to Γ. The least direct gap lies at Γ. Here k is in the reciprocal axes of the conventional cell."]}, "run_times": {"relaxation_and_ground_state": ["The learned potential PET-MAD, first guess at the structure, which DFT may not use (18 atoms): 16 s on 4 vCPUs (AMD EPYC).", "r²SCAN single point, 2 runs (18 atoms, 32 k-points, spin-polarised): 16 to 17 s each on 4 vCPUs (AMD EPYC).", "r²SCAN single point (18 atoms, 128 k-points): 9 s on 16 vCPUs (AMD EPYC).", "r²SCAN relaxation, 2 runs (18 atoms): 9 s (32 k-points, 5 steps) and 11 s (24 k-points, 6 steps) on 16 vCPUs (AMD EPYC).", "r²SCAN single point with band energies (18 atoms, 32 k-points, bands at 76 k-points): 11 s on 16 vCPUs (AMD EPYC).", "r²SCAN single point with band energies (18 atoms, 32 k-points, bands at 15 k-points): 15 s on 4 vCPUs (AMD EPYC).", "Together these used 15 vCPU-minutes."]}}